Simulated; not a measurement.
{"formula": "MgCuP", "space_group": "F-43m", "property": "refractive index and optical absorption", "method": {"name": "r²SCAN by independent particles, moved to HSE06's gap, without excitons, local fields, phonons or spin–orbit coupling", "program": "dft", "known_error": "In our tests on 54 crystals with direct gaps over 1.2 eV, it missed the refractive index measured below the gap by 3% on average, while Abbe numbers were about a quarter too high, and absorption near the edge was often only half the measured."}, "notes": ["The onsets share the error of HSE06's gap. In our tests on 80 compounds of Cu or Ag, HSE06 missed the measured gap by 0.35 eV on average, and was usually too narrow.", "The remaining notes are on the crystal's structure and ground state.", "The gap in r²SCAN is typically 20 to 30% too narrow, by our tests."], "caution": "Some of these results are doubtful; see the notes after them.", "structure": {"cell": {"a": 5.797}, "sites": [["Mg", "4a", 0, 0, 0], ["Cu", "4b", 0.5, 0.5, 0.5], ["P", "4c", 0.25, 0.25, 0.25]], "relaxed_in": "r²SCAN", "starting_structure": "a calculated one from the Alexandria database"}, "values": {"refractive_index_at_long_wavelengths": 3.13, "electronic_permittivity": 9.8, "refractive_index_at_589_nm": 3.6, "abbe_number": null, "onset_of_direct_absorption_at_1_per_μm_eV": 1.83, "onset_above_band_gap_eV": 0.26, "onset_of_direct_absorption_at_10_per_μm_eV": 2.7, "direct_absorption_at_589_nm_per_μm": 2.9, "efficiency_of_an_ideal_solar_cell_0.5_μm_thick_by_direct_absorption_percent": 21.3}, "ground_state": {"method": "r²SCAN", "program": "dft", "energy_above_hull_meV_per_atom": 57, "magnetic_order": "none"}, "notes_on_the_results": {"notes": ["Every transition is moved up by 0.51 eV, which makes the least direct gap 1.78 eV, as in HSE06. The band gap in HSE06 is 1.56 eV, and without phonons nothing is absorbed between the two.", "The transition across r²SCAN's least direct gap, at Γ, is allowed: its Kane energy 2|p|²/m is 6.70 eV, as a mean over polarisations. That is summed over the 3 transitions within about 0.03 eV of the lowest.", "Up to 9 eV, the mean ε₂, smoothed by 0.1 eV, has peaks of 8.3 at 3.2 eV, 29 at 4.3 eV, 15 at 5.2 eV and 11 at 6.8 eV.", "Light of 589 nm lies above the direct gap, so the index there is the real part of a complex one, which we haven't tested and which can change fast with the wavelength. The index rises by 0.3310 from 656 to 486 nm, for an Abbe number of 7.9, which doesn't count, since the crystal absorbs at or near those wavelengths.", "Sunlight (AM1.5G) offers 26.8 mA/cm² above the band gap of 1.56 eV, of which a film 500 nm thick on a mirror, with no reflection at its front, absorbs 18.4 by direct transitions. With only the radiative loss of a perfect absorber with that gap, a film's efficiency would be 21.3%.", "The remaining notes are on the crystal's structure and ground state.", "The crystal lies 57 meV per atom above another structure of this formula, one from the Materials Project in space group Pnma."]}, "run_times": {"this_property": ["HSE06 single point with band energies (3 atoms, 7×7×7 k-mesh, bands at 4 k-points): 9 s on 16 vCPUs (Intel Xeon).", "r²SCAN single point with independent-particle optics (3 atoms, 7×7×7 k-mesh, 28 bands, k·p interpolation between the k-points): 12 s on 4 vCPUs (Intel Xeon).", "r²SCAN single point with independent-particle optics (3 atoms, 7×7×7 k-mesh, 1 k-point for the optics, 5 empty bands): 5 s on 4 vCPUs (Intel Xeon).", "Together these used 3.5 vCPU-minutes."]}}